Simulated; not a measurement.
{"reaction": "[Mo(H₂O)₆]³⁺ + F⁻ ⇌ [MoF(H₂O)₅]²⁺ + H₂O", "what": "Binding of F⁻, to give Mo(III) with 1 × fluoride, at a net charge of +2", "ligand": {"name": "fluoride", "as_a_neutral_molecule": "HF", "SMILES_without_its_movable_protons,_and_with_its_donors_numbered": "[F-:1]"}, "about": "An equilibrium in water at 25 °C and infinite dilution, of the sort that decides what wet etches, cleans and polishes dissolve and keep in solution. A complex here has one central atom, and is given in its lowest form found, with whatever number of bound waters that has. Ions and ligands are crossed to fill series, so many of these species would really precipitate, polymerise or react further, or form too slowly to be seen, and none of that is considered.", "series": ["Binding of F⁻, to give M(III) with 1 × fluoride, at a net charge of +2", "Binding of L, with a charge of −1, to give Mo(III) with 1 × L, at a net charge of +2", "Binding of F⁻, to give Mo(III) with n × fluoride, at a net charge of +3 − n"], "method": {"solvent": "There are two models of the water, both inside a continuum. The fuller one gives each solute 12 explicit outer waters, beyond any that are bound to its centre. The other has no outer waters. The continuum has no hydrogen bonds, and hydrates small or highly charged ions too weakly, so without outer waters a reaction that neutralises charge is often too favourable by many powers of ten.", "structures": "The learned potential OrbMol-v2, with a cheap continuum and corrections from DFT, searched the number of bound waters, the donors, the protons' places, the shape and the conformation. The lowest forms were then relaxed in B3LYP-D4 by PySCF, in C-PCM water with SMD's radii, with def2-SVP on H to F, def2-TZVP on heavier atoms (less the main groups' f functions), and diffuse functions on N, chalcogens and halogens. They were ranked by their free energy in ωB97M-V, the main method, less 8 kJ/mol for each bound water, which is our estimate of its gain from outer waters. The lowest was given outer waters, as were any close second and any likely form with one or two more bound waters, which may last only among outer ones. The lowest of those was then taken, by that method and the potential's vibrations, or by DFT's own where those were in doubt. It's used in every method. The model with no outer waters uses the form from which that cluster was begun, which needn't be its own lowest. Except under its clusters, a species is described below as it is with no outer waters.", "outer_waters": "The learned potential searched about 250 arrangements of the outer waters on that form, and B3LYP-D4 relaxed the whole of the likeliest cluster in which the solute keeps its protons and ligands. Its vibrations are from one-sided differences of DFT's forces, less the potential's estimate of their anharmonic error. A solute X has the chemical potential of X(H₂O)₁₂, less that of (H₂O)₁₂ at a twelfth of the liquid's concentration. One minimum so stands for the liquid's many arrangements. Bound waters may come off as it relaxes, which leaves more than 12 outer ones, and those further ones are subtracted at water's own chemical potential. The solute's conformation isn't searched again among the waters, so it may keep an inner hydrogen bond that they would really open. A free ligand, or an ion with only water's ligands, usually has the mean of two or three independent searches. Any CCSD(T) value with outer waters is ωB97M-V's, plus what CCSD(T) changes in the reaction without them, in which each proton is for this counted as H₃O⁺ less H₂O. There is none if a species has another form among the waters.", "free_energies": "All methods share the terms for nuclear motion: a rigid rotor with B3LYP-D4's unscaled harmonic vibrations, from differences of its forces, with Grimme's free-rotor entropy for modes under about 100 cm⁻¹. Small imaginary wavenumbers, which waters' nearly free turns often give, count as real. The terms include the spin's multiplicity and the symmetry number, which for a complex and its clusters is that of its donors on the nearest ideal polyhedron, halved if it's chiral and its ligand isn't. A linear complex has the whole molecule's, if that is larger. Other forms, conformers and orbital degeneracy aren't counted. Solutes are at 1 mol/L, and water is the pure liquid.", "stand_ins": "So it searched again, with a closed-shell element standing in for the centre, for the outer waters of [Mo(H₂O)₆]³⁺, and for the outer waters of [MoF(H₂O)₅]²⁺. DFT relaxed both results with the real element, and the second was taken if it was clearly lower or a new form.", "energies": "Final energies are single points by PySCF, in the def2-TZVPD basis with density fitting, in SMD's continuum of water at 25 °C, with SMD18's radii for Br and I and at least 2 Å for each metal. Elements past Kr have def2's scalar-relativistic core potentials, and there is no other relativity, no spin–orbit coupling and no counterpoise correction. The second continuum is C-PCM, with 1.2 times the van der Waals radii (1.32 Å for H, and at least 2.4 Å for metals) and no surface tensions. The values in a vacuum are on the same structures. There most ions with two or more negative charges don't bind their last electrons, which only the basis holds in. Open shells are unrestricted. Several fillings of the centre's open shell were tried where its levels lie close.", "water": "With outer waters, a water molecule's chemical potential is the step from (H₂O)₁₂ to (H₂O)₁₃, by the means of about 16 searches of each. Without them, it's that of one molecule in the continuum, at 55.34 mol/L.", "properties": "Charges, spins and Wiberg's bond orders are of ωB97M-V's orbitals in SMD, in intrinsic atomic orbitals that are built on the free atoms' Hartree–Fock orbitals. The frontier levels are that calculation's too, where the lowest empty one is often a diffuse state, and the dipole is about the centre of mass.", "tests": "Of 464 species that were searched again with twice the starts, 13 came out over 14 kJ/mol lower with outer waters, which is 2.5 powers of ten in a constant, and 13 as much higher. The largest fall was 25 kJ/mol. Of 925 searches of outer waters on ions that had several, 1 ended over 25 kJ/mol above their middle one, or the lower of two. Such a stray is left out, but wouldn't be noticed in a complex with a ligand, which nearly always has only one. In 189 reactions with no outer waters, ωB97M-V/def2-QZVPPD was 2.9 kJ/mol from the main method on average (4.2% of their free energies' mean size). In 189 reactions with no outer waters, ωB97M-V by Psi4 was 0.9 kJ/mol from the main method on average (1.3% of their free energies' mean size).", "runs": "The runs below include those on rival forms, whose warnings needn't apply to the forms that are used."}, "results": [{"model": "with 12 outer waters", "equation": "[Mo(H₂O)₆]³⁺ + F⁻ ⇌ [MoF(H₂O)₅]²⁺ + H₂O", "known_error": "Against 553 binding constants that were measured, or follow from measured constants, ωB97M-V's values with 12 outer waters were 2.5 powers of ten off on average (50% of their mean size), with a mean error of +1.8. The other methods' average misses were: PBE0-D3(BJ) 3.3, r²SCAN-D4 2.9, CCSD(T) 2.5 (on 131). Between like-charged cases that differ only in the ion or the ligand, the 2741 changes were off by 67% of their measured mean size, and 92% of the 1754 of a power of ten or more had the right sign. Within one oxidation state, the 2708 changes were off by 67% of their measured mean size, and 92% of the 1736 of a power of ten or more had the right sign. The check of ωB97M-V, whose marks were 2 powers of ten, 50% and 85%, was missed. For the 270 with a ligand that we class, like this one, as binding by one donor, the mean error was +0.3, with a standard deviation of 1.9. For the 51 with this case's charges, the mean error was +0.3, with a standard deviation of 2.1. For the 44 with this ligand, the mean error was +0.1, with a standard deviation of 1.5. Too few have this ion to give an error for those.", "scatter": "Independent searches of one solute's outer waters scatter by about 6 kJ/mol, which here is a standard deviation of about 1.3 in the value.", "log₁₀ K of binding": {"ωB97M-V": 4.7, "PBE0-D3(BJ)": 4.4, "r²SCAN-D4": 4.4}, "agreement": "The 3 methods agree in sign, and span 0.3, or 6% of ωB97M-V's value. They share the structures and the model of the water, whose errors aren't in that spread."}, {"model": "with no outer waters", "equation": "[Mo(H₂O)₆]³⁺ + F⁻ ⇌ [MoF(H₂O)₅]²⁺ + H₂O", "known_error": "Against 553 binding constants that were measured, or follow from measured constants, ωB97M-V's values with no outer waters were 9.3 powers of ten off on average (185% of their mean size), with a mean error of +9.3. The other methods' average misses were: PBE0-D3(BJ) 10.0, r²SCAN-D4 10.1, LC-ωPBE-D3(BJ) 10.4, CCSD(T) 9.1 (on 188). Between like-charged cases that differ only in the ion or the ligand, the 2741 changes were off by 121% of their measured mean size, and 93% of the 1754 of a power of ten or more had the right sign. Within one oxidation state, the 2708 changes were off by 120% of their measured mean size, and 93% of the 1736 of a power of ten or more had the right sign. The check of ωB97M-V, whose marks were 2 powers of ten, 50% and 85%, was missed. For the 270 with a ligand that we class, like this one, as binding by one donor, the mean error was +6.9, with a standard deviation of 5.1. For the 51 with this case's charges, the mean error was +10.5, with a standard deviation of 5.4. For the 44 with this ligand, the mean error was +14.4, with a standard deviation of 3.7. Too few have this ion to give an error for those.", "log₁₀ K of binding": {"ωB97M-V": 22.0, "PBE0-D3(BJ)": 22.1, "r²SCAN-D4": 23.6, "LC-ωPBE-D3(BJ)": 21.0}, "agreement": "The 4 methods agree in sign, and span 2.6, or 12% of ωB97M-V's value. They share the structures and the model of the water, whose errors aren't in that spread.", "in_another_continuum": {"ωB97M-V in C-PCM": 27.3}}], "free_energy's_parts_kJ_per_mol": {"ωB97M-V energy in a vacuum": -1377.5, "ωB97M-V SMD solvation": 1260.9, "B3LYP-D4 nuclear motion, with spin and symmetry": -8.9, "total with no outer waters": -125.5, "ωB97M-V change to the model with outer waters": 98.6, "total with 12 outer waters": -26.9}, "species": [{"species": "[Mo(H₂O)₆]³⁺", "spin": "quartet", "spins_tried": ["quartet"], "ωB97M-V_⟨S²⟩": 3.757, "coordination_number": 6, "shape": "octahedral", "bonds_to_the_centre": [{"donor": "H₂O", "B3LYP-D4_lengths_Å": [2.133, 2.134, 2.134, 2.136, 2.136, 2.136], "ωB97M-V_bond_orders": [0.38, 0.38, 0.38, 0.38, 0.38, 0.38]}], "ωB97M-V_charges_e": {"Mo": 1.62, "H₂O, on average": 0.23}, "ωB97M-V_spin_on_the_centre": 2.89, "most_positive_proton": {"on": "O", "ωB97M-V_charge_e": 0.454, "B3LYP-D4_bond_length_Å": 0.974}, "ωB97M-V_levels_eV": {"highest filled": -9.803, "lowest empty": 0.199}, "ωB97M-V_dipole_D": 5.13, "ωB97M-V_SMD_solvation_energy_kJ_per_mol": -1944.8, "B3LYP-D4_zero_point_energy_kJ_per_mol": 392.1, "symmetry_number": 24, "searched": {"relaxations by the learned potential": 264, "constitutions ranked by DFT": 4, "forms that DFT began to relax": 4}, "its_clusters_with_outer_waters": [{"hydrogen_bonds_given_to_the_outer_waters": 12, "hydrogen_bonds_taken_from_them": 3, "ωB97M-V_charge_on_them_e": 0.94, "B3LYP-D4_bonds_to_the_centre_Å": {"H₂O": [2.128, 2.128, 2.134, 2.15, 2.156, 2.162]}, "ωB97M-V_chemical_potential_less_that_with_no_outer_waters_kJ_per_mol": -83.3}, {"hydrogen_bonds_given_to_the_outer_waters": 12, "hydrogen_bonds_taken_from_them": 3, "ωB97M-V_charge_on_them_e": 0.89, "B3LYP-D4_bonds_to_the_centre_Å": {"H₂O": [2.122, 2.141, 2.144, 2.147, 2.154, 2.155]}, "ωB97M-V_chemical_potential_less_that_with_no_outer_waters_kJ_per_mol": -73.2}, {"hydrogen_bonds_given_to_the_outer_waters": 12, "hydrogen_bonds_taken_from_them": 3, "ωB97M-V_charge_on_them_e": 0.94, "B3LYP-D4_bonds_to_the_centre_Å": {"H₂O": [2.114, 2.132, 2.141, 2.143, 2.169, 2.171]}, "ωB97M-V_chemical_potential_less_that_with_no_outer_waters_kJ_per_mol": -76.7}]}, {"species": "F⁻", "spin": "singlet", "ωB97M-V_most_negative_donor's_charge_e": -1.0, "ωB97M-V_levels_eV": {"highest filled": -10.196, "lowest empty": 3.901}, "ωB97M-V_dipole_D": 0.0, "ωB97M-V_SMD_solvation_energy_kJ_per_mol": -358.7, "B3LYP-D4_zero_point_energy_kJ_per_mol": 0.0, "symmetry_number": 1, "its_clusters_with_outer_waters": [{"hydrogen_bonds_given_to_the_outer_waters": 0, "hydrogen_bonds_taken_from_them": 5, "ωB97M-V_charge_on_them_e": -0.36, "ωB97M-V_chemical_potential_less_that_with_no_outer_waters_kJ_per_mol": -73.5}, {"hydrogen_bonds_given_to_the_outer_waters": 0, "hydrogen_bonds_taken_from_them": 4, "ωB97M-V_charge_on_them_e": -0.35, "ωB97M-V_chemical_potential_less_that_with_no_outer_waters_kJ_per_mol": -68.4}, {"hydrogen_bonds_given_to_the_outer_waters": 0, "hydrogen_bonds_taken_from_them": 4, "ωB97M-V_charge_on_them_e": -0.33, "ωB97M-V_chemical_potential_less_that_with_no_outer_waters_kJ_per_mol": -70.5}]}, {"species": "[MoF(H₂O)₅]²⁺", "spin": "quartet", "spins_tried": ["quartet"], "ωB97M-V_⟨S²⟩": 3.757, "coordination_number": 6, "shape": "octahedral", "opposite_each_other": ["F and H₂O", "H₂O and H₂O", "H₂O and H₂O"], "bonds_to_the_centre": [{"donor": "F", "B3LYP-D4_lengths_Å": [1.97], "ωB97M-V_bond_orders": [0.59]}, {"donor": "H₂O", "B3LYP-D4_lengths_Å": [2.151, 2.153, 2.154, 2.155, 2.182], "ωB97M-V_bond_orders": [0.35, 0.35, 0.35, 0.35, 0.31]}], "ωB97M-V_charges_e": {"Mo": 1.59, "F": -0.63, "H₂O, on average": 0.21}, "ωB97M-V_spin_on_the_centre": 2.84, "most_positive_proton": {"on": "O", "ωB97M-V_charge_e": 0.45, "B3LYP-D4_bond_length_Å": 0.974}, "ωB97M-V_levels_eV": {"highest filled": -9.026, "lowest empty": 0.308}, "ωB97M-V_dipole_D": 13.15, "ωB97M-V_SMD_solvation_energy_kJ_per_mol": -1011.8, "B3LYP-D4_zero_point_energy_kJ_per_mol": 330.1, "symmetry_number": 4, "searched": {"relaxations by the learned potential": 132, "constitutions ranked by DFT": 3, "forms that DFT began to relax": 7}, "B3LYP-D4_harmonic_wavenumbers_cm⁻¹": "46 77 81 90 108 111 118 125 127 135 141 156 163 169 375 380 396 398 404 432 446 451 451 461 534 650 660 668 675 697 1583 1583 1587 1591 1592 3713 3715 3716 3719 3724 3786 3787 3788 3790 3796", "B3LYP-D4_atoms_Å": "Mo 0.000 0.000 0.000; F 1.926 0.161 -0.383; O -0.455 0.314 -2.083; O -2.130 -0.219 0.422; O 0.452 -0.310 2.083; O 0.103 -2.121 -0.346; O -0.107 2.126 0.323; H -0.294 -0.320 2.709; H -2.436 -0.067 1.333; H -0.393 1.226 -2.418; H -0.739 -2.610 -0.347; H 0.633 2.552 0.791; H 0.603 -2.431 -1.122; H -2.764 0.235 -0.160; H -1.297 -0.045 -2.414; H -0.924 2.483 0.713; H 1.008 -1.077 2.308", "its_clusters_with_outer_waters": [{"hydrogen_bonds_given_to_the_outer_waters": 10, "hydrogen_bonds_taken_from_them": 4, "ωB97M-V_charge_on_them_e": 0.69, "B3LYP-D4_bonds_to_the_centre_Å": {"F": [2.016], "H₂O": [2.126, 2.144, 2.153, 2.181, 2.185]}, "ωB97M-V_chemical_potential_less_that_with_no_outer_waters_kJ_per_mol": -58.9}], "the_first_cluster's_B3LYP-D4_atoms_Å": "Mo 0.000 0.000 0.000; F 1.484 1.009 -0.918; O -1.451 0.826 -1.404; O -1.600 -1.122 0.978; O 1.377 -0.827 1.393; O 0.375 -1.677 -1.296; O -0.387 1.748 1.180; H 1.259 -0.545 2.347; H -1.613 -0.999 1.974; H -1.320 1.816 -1.465; H -0.049 -2.513 -0.975; H 0.315 2.064 1.818; H 0.035 -1.503 -2.219; H -2.484 -0.805 0.665; H -2.369 0.706 -1.044; H -1.276 1.776 1.646; H 1.478 -1.824 1.390; O 1.603 -3.472 1.322; H 1.631 -3.876 2.202; H 0.727 -3.722 0.947; O 0.979 0.073 3.855; H 1.248 1.003 3.675; H 1.551 -0.263 4.587; O 3.328 2.010 0.744; H 3.756 2.775 0.332; H 2.692 1.671 0.070; O -0.868 3.405 -1.100; H -1.614 4.017 -1.013; H -0.646 3.134 -0.185; O 2.563 -0.865 5.882; H 2.070 -1.074 6.691; H 3.025 -1.689 5.659; O -1.630 -0.552 3.562; H -0.689 -0.326 3.788; H -1.929 -1.190 4.227; O -3.660 3.856 3.650; H -4.546 3.753 4.033; H -3.101 4.119 4.398; O -3.655 0.379 0.079; H -3.553 0.949 0.880; H -4.604 0.263 -0.077; O -0.652 -0.777 -3.587; H -1.119 -0.115 -3.034; H -1.351 -1.298 -4.010; O -0.847 -3.639 0.093; H -1.363 -2.913 0.507; H -1.480 -4.318 -0.184; O -2.764 1.646 2.315; H -2.553 0.924 2.947; H -3.090 2.416 2.842; O 1.614 2.496 2.759; H 1.644 3.408 3.084; H 2.333 2.409 2.075"}], "run_times": ["a search by a learned potential (OrbMol-v2, with a cheap continuum), with single points by B3LYP-D4 in C-PCM water in PySCF, 2 runs (3 to 19 atoms): 18 to 160 s each on 8 vCPUs (AMD EPYC).", "relaxation of the likeliest forms by B3LYP-D4 in C-PCM water, in PySCF, 2 runs (17 to 19 atoms): 290 to 753 s each on 8 vCPUs (AMD EPYC).", "a search by a learned potential (OrbMol-v2, with a cheap continuum), with single points and forces by B3LYP-D4 in C-PCM water in PySCF, 2 runs (17 to 19 atoms): 157 to 175 s each on 8 vCPUs (AMD EPYC).", "relaxation of the likeliest forms by B3LYP-D4 in C-PCM water, in PySCF (3 atoms): 17 s on 4 vCPUs (AMD EPYC).", "vibrations by B3LYP-D4 in C-PCM water, in PySCF (3 atoms): 5 s on 4 vCPUs (AMD EPYC).", "def2-TZVPD single points in PySCF, in four functionals in SMD water, and in ωB97M-V also in C-PCM and a vacuum, 9 runs (1 to 19 atoms): 8 to 615 s each on 4 vCPUs (AMD EPYC, Intel Xeon).", "vibrations by B3LYP-D4 in C-PCM water, in PySCF, 2 runs (17 to 19 atoms): 240 to 262 s each on 16 vCPUs (AMD EPYC).", "a search of outer waters by a learned potential (OrbMol-v2, with a cheap continuum), 7 runs (37 to 55 atoms): 409 to 1,243 s each on 32 vCPUs (AMD EPYC, Intel Xeon).", "relaxation with outer waters by B3LYP-D4 in C-PCM water, in PySCF, 11 runs (37 to 55 atoms): 219 to 1,372 s each on 16 vCPUs (AMD EPYC, Intel Xeon).", "a search of outer waters by a learned potential (OrbMol-v2, with a cheap continuum), with a closed-shell stand-in for the centre, 4 runs (53 to 55 atoms): 1,571 to 1,913 s each on 32 vCPUs (AMD EPYC).", "vibrations with outer waters by B3LYP-D4 in C-PCM water, in PySCF, 15 runs (37 to 55 atoms): 590 to 4,613 s each on 32 vCPUs (AMD EPYC, Intel Xeon).", "def2-TZVPD single points in PySCF, in three functionals in SMD water, 4 runs (53 to 55 atoms): 1,225 to 1,327 s each on 16 vCPUs (AMD EPYC).", "single point by B3LYP-D4 in C-PCM water, in PySCF (1 atoms): 10 s on 4 vCPUs (AMD EPYC).", "def2-TZVPD single points in PySCF, in three functionals in SMD water, 3 runs (37 atoms): 510 to 528 s each on 8 vCPUs (AMD EPYC)."]}